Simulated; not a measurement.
{"formula": "Cd2As3I", "space_group": "C2/c", "property": "electric field gradients and quadrupole couplings", "method": {"name": "r²SCAN+rVV10", "program": "dft", "known_error": "In our tests on 74 crystals, 83 quadrupole couplings of various elements lay typically 10% from the measured ones, and within 25% four times in five, though small ones can be far off."}, "notes": ["The gradients are for atoms at rest. Vzz is the tensor's principal value of largest size. A coupling is the size of eQVzz/h, for the isotope's tabulated quadrupole moment Q (Stone, IAEA, INDC(NDS)-0833, 2021). A site's number counts its element's sites in the structure's order.", "Spin–orbit coupling is left out, which can move the gradients at and beside I. In our tests it moved some heavy elements' by next to nothing, and Bi's in Bi₂Se₃ by over half.", "The remaining notes are on the crystal's structure and ground state.", "The gap in r²SCAN+rVV10 is typically 20 to 30% too narrow, by our tests."], "structure": {"cell": {"a": 8.469, "b": 9.619, "c": 7.98, "beta": 100.77}, "sites": [["Cd", "8f", 0.2452, 0.1444, 0.2917], ["As", "4e", 0, 0.7903, 0.25], ["As", "8f", 0.1242, 0.0476, 0.9703], ["I", "4e", 0, 0.3733, 0.25]], "relaxed_in": "r²SCAN+rVV10", "starting_structure": "a measured one from the Crystallography Open Database"}, "values": {"sites": {"Cd": {"Vzz_1e21_V_per_m2": -13.9, "asymmetry": 0.7}, "As1": {"Vzz_1e21_V_per_m2": -18.4, "asymmetry": 0.71, "isotope": "75As", "quadrupole_coupling_size_MHz": 139, "highest_NQR_line_MHz": 74.9}, "As2": {"Vzz_1e21_V_per_m2": -19.5, "asymmetry": 0.56, "isotope": "75As", "quadrupole_coupling_size_MHz": 146, "highest_NQR_line_MHz": 76.9}, "I": {"Vzz_1e21_V_per_m2": -20.7, "asymmetry": 0.12, "Vzz_axis": "along c", "isotope": "127I", "quadrupole_coupling_size_MHz": 345, "highest_NQR_line_MHz": 103}}}, "ground_state": {"method": "r²SCAN+rVV10", "program": "dft", "energy_above_hull_meV_per_atom": 0, "magnetic_order": "none"}, "notes_on_the_results": {"notes": ["By Löwdin's projections, I's p orbital along the axis of Vzz holds 1.93 electrons, and the two across it 1.84 each on average. These counts move charge from anions to cations, so they compare only between sites with like neighbours, and to about 0.03 electron. In our tests an imbalance of under 0.2 electron followed the gradient poorly."]}, "run_times": {"this_property": ["r²SCAN+rVV10 single point with electric field gradients (12 atoms, 147 k-points): 13 s on 16 vCPUs (AMD EPYC).", "r²SCAN+rVV10 single point (12 atoms, 147 k-points): 18 s on 16 vCPUs (AMD EPYC).", "Together these used 8.3 vCPU-minutes."]}}